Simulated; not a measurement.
{"formula": "Y5Cu2Sb", "space_group": "I4/mcm", "property": "electric field gradients and quadrupole couplings", "method": {"name": "r²SCAN", "program": "dft", "known_error": "In our tests on 74 crystals, 83 quadrupole couplings of various elements lay typically 10% from the measured ones, and within 25% four times in five, though small ones can be far off."}, "notes": ["The gradients are for atoms at rest. Vzz is the tensor's principal value of largest size. A coupling is the size of eQVzz/h, for the isotope's tabulated quadrupole moment Q (Stone, IAEA, INDC(NDS)-0833, 2021). A site's number counts its element's sites in the structure's order.", "Spin–orbit coupling is left out, which can move the gradients at and beside Sb. In our tests it moved some heavy elements' by next to nothing, and Bi's in Bi₂Se₃ by over half."], "caution": "Some of these results are doubtful; see the notes after them.", "structure": {"cell": {"a": 7.904, "c": 12.945}, "sites": [["Y", "4c", 0, 0, 0], ["Y", "16l", 0.1555, 0.6555, 0.1409], ["Cu", "8h", 0.3701, 0.8701, 0], ["Sb", "4a", 0, 0, 0.25]], "relaxed_in": "r²SCAN", "starting_structure": "a calculated one, made by putting other elements into a structure from the Materials Project or the Crystallography Open Database and relaxing it with the learned potential PET-OMat"}, "values": {"sites": {"Y1": {"Vzz_1e21_V_per_m2": 6.22, "asymmetry": 0.0}, "Y2": {"Vzz_1e21_V_per_m2": -2.09, "asymmetry": 0.34}, "Cu": {"Vzz_1e21_V_per_m2": 2.4, "asymmetry": 0.29, "Vzz_axis": "along c", "isotope": "63Cu", "quadrupole_coupling_size_MHz": 12.8, "highest_NQR_line_MHz": 6.48}, "Sb": {"Vzz_1e21_V_per_m2": -3.15, "asymmetry": 0.0, "isotope": "121Sb", "quadrupole_coupling_size_MHz": 41.3, "highest_NQR_line_MHz": 12.4}}}, "ground_state": {"method": "r²SCAN", "program": "dft", "energy_above_hull_meV_per_atom": 1, "magnetic_order": "none"}, "notes_on_the_results": {"notes": ["By Löwdin's projections, Cu's d orbitals hold 9.66 electrons, and dxy + dx²−y² − (dxz + dyz)/2 − dz² is −0.01, with z along the axis of Vzz. These counts move charge from anions to cations, so they compare only between sites with like neighbours, and to about 0.03 electron. A positive imbalance makes Vzz more positive, but uneven p orbitals, which aren't counted, often outweigh it.", "At Y1, Y2 and Sb, a coarser mesh of k-points may change the gradient by up to a quarter, or by 0.04 × 10²¹ V/m² where it is small."]}, "run_times": {"this_property": ["r²SCAN single point with electric field gradients (16 atoms, 8×8×8 k-mesh): 16 s on 16 vCPUs (AMD EPYC).", "r²SCAN single point with electric field gradients (16 atoms, 245 k-points): 19 s on 4 vCPUs (AMD EPYC).", "r²SCAN single point (16 atoms, 245 k-points): 33 s on 4 vCPUs (AMD EPYC).", "Together these used 7.7 vCPU-minutes."]}}